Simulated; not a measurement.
{"formula": "Li2CdGeO4", "space_group": "Pmn2_1", "property": "spontaneous polarisation and its reversal", "method": {"name": "r²SCAN, by the Berry phase along a path from a relaxed non-polar structure, at 0 K", "program": "The DFT code, with our own scripts for that structure, the path, the branch and the barrier", "known_error": "In our tests on 22 ferroelectric phases, the polarisation at 0 K was typically 28% from the one measured at finite temperature and usually too high, by half or more in all five with barriers under 5 meV per atom. At worst it was 6.6 times the measured one in SrBi₂Ta₂O₉ and 3.5 times in Sn₂P₂S₆, or 1.9 and 2.3 times other published values, which we took up only after seeing those misses. No measurement tests the barrier or the field."}, "notes": ["The polarisation is the change from the reference, a non-polar structure halfway to the reversed crystal, on the one branch that the Berry phase follows over 7 points of a path from there to the crystal, which are interpolated and not relaxed. It is the charge that this route carries, and one that moves other atoms, or turns whole molecules, can give another size or the opposite sign.", "The reference was relaxed with its symmetry held, and is given with its own axes, origin and order of sites.", "The shifts of the crystal's sites run from the reference to the crystal, and are measured from the mean of the O atoms.", "The reference is the top of the path. Another route could be easier.", "The ideal field comes from the path's steepest slope of the energy against the polarisation, with the whole crystal turning over at once. Real crystals switch at far lower fields, by moving the walls between domains, if they don't break down first.", "Of four far references that were found, DFT was given only the two that a learned potential, PET-OMat, chose after relaxing each itself. No value here is the potential's.", "References were sought only in the crystal's primitive cell. An antipolar order that needs a larger cell wasn't tried, and could lie far lower, even below the crystal.", "The remaining notes are on the crystal's structure and ground state.", "The gap in r²SCAN is typically 20 to 30% too narrow, by our tests."], "caution": "Some of these results are doubtful; see the notes after them.", "values": {"spontaneous_polarisation_μC_per_cm2": 84.1, "switching_barrier_upper_bound_meV_per_atom": 123, "polar_well_depth_upper_bound_meV_per_atom": 123, "ideal_switching_field_upper_bound_MV_per_cm": 41.8, "its_components_along_the_axes_μC_per_cm2": {"c": -84.1}, "quanta_between_branches_μC_per_cm2": {"c": 44.3}, "shifts_along_the_polarisation_Å": {"Li": 0.6, "Cd": 0.58, "Ge": 0.63, "O1": -0.17, "O2": 0.22, "O3": -0.03}, "reference_band_gap_eV": 1.99, "reference_energy_above_the_crystal_meV_per_atom": 123, "reference_structure": {"space_group": "Pmmn", "origin_choice": 2, "cell": {"a": 4.214, "b": 7.094, "c": 5.999}, "sites": [["Li", "4e", 0.25, 0.0135, 0.1585], ["Cd", "2a", 0.25, 0.25, 0.691], ["Ge", "2b", 0.25, 0.75, 0.691], ["O", "2a", 0.25, 0.25, 0.3104], ["O", "2b", 0.25, 0.75, 0.3931], ["O", "4e", 0.25, 0.5371, 0.8402]]}}, "structure": {"cell": {"a": 6.656, "b": 5.436, "c": 5.13}, "sites": [["Li", "4b", 0.25, 0.1705, 0], ["Cd", "2a", 0, 0.6834, 0.0039], ["Ge", "2a", 0, 0.3143, 0.4935], ["O", "2a", 0, 0.2957, 0.1507], ["O", "2a", 0, 0.6315, 0.5733], ["O", "4b", 0.2124, 0.1649, 0.6222]], "relaxed_in": "r²SCAN", "starting_structure": "a measured one from the Crystallography Open Database"}, "ground_state": {"method": "r²SCAN", "program": "dft", "energy_above_hull_meV_per_atom": 0, "magnetic_order": "none"}, "notes_on_the_results": {"notes": ["The path has a gap at every point that was calculated.", "Another reference, in space group I4/mmm, lies 243 meV per atom above the crystal. Its unrelaxed path's barrier is 243 meV per atom. It gives the same polarisation.", "The search went on to far references, which take a large shear, or a shift of over 1.2 Å for some atom or 0.56 Å as a root mean square. Their paths' values are printed only for comparison, since a real crystal may well not switch by so long a route.", "A far one, in space group Pmna, lies 364 meV per atom above the crystal. Its unrelaxed path's barrier is 364 meV per atom, and it carries 48.7 μC/cm².", "A far one, in space group P2/c, lies 200 meV per atom above the crystal. Its unrelaxed path's barrier is 1211 meV per atom, and it carries 93.0 μC/cm²."]}, "run_times": {"this_property": ["r²SCAN relaxation, 6 runs (16 atoms): from 10 s (48 k-points, 2 steps) to 34 s (54 k-points, 12 steps) on 4 vCPUs (AMD EPYC), summing to 2.1 min.", "r²SCAN relaxation, 2 runs (16 atoms): 7 s (48 k-points, 2 steps) and 23 s (54 k-points, 19 steps) on 16 vCPUs (AMD EPYC).", "r²SCAN single point, 4 runs: from 7 s (8 atoms, 432 k-points) to 16 s (16 atoms, 216 k-points) on 4 vCPUs (AMD EPYC), summing to 48 s.", "r²SCAN single point (16 atoms, 200 k-points): 10 s on 16 vCPUs (AMD EPYC).", "r²SCAN single point with band energies, 3 runs (16 atoms): from 7 s (48 k-points, bands at 88 k-points) to 10 s (48 k-points, bands at 111 k-points) on 16 vCPUs (AMD EPYC), summing to 24 s.", "r²SCAN single point with band energies, 6 runs: from 7 s (8 atoms, 288 k-points, bands at 7 k-points) to 12 s (16 atoms, 48 k-points, bands at 19 k-points) on 4 vCPUs (AMD EPYC), summing to 61 s.", "r²SCAN single point with Berry-phase polarisation, 26 runs (16 atoms): from 17 s (320 k-points) to 37 s (294 k-points) on 4 vCPUs (AMD EPYC), summing to 13 min.", "r²SCAN single point with Berry-phase polarisation, 10 runs (16 atoms, 210 k-points): 11 to 16 s each on 16 vCPUs (AMD EPYC), summing to 2.2 min.", "The learned potential PET-OMat, screening of polarisation-switching paths (16 atoms, 4 paths): 49 s on 4 vCPUs (AMD EPYC).", "Together these used 2.0 vCPU-hours."]}}